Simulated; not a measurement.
{"formula": "Ba2Cu3Zn", "space_group": "Fmmm", "property": "orbital make-up of the electronic states", "method": {"name": "r²SCAN, with Löwdin's projections of the states", "program": "our DFT code", "known_error": "In our tests on 61 crystals, our DFT code and VASP agreed within 0.05 eV on a centre and 1 point on a share nine times in ten, but another choice of orbitals often changes a share by 10 to 60% of itself, and typically moves a centre by 0.1 eV, or by 0.3 for an early metal's d and 0.7 for a metal's p."}, "notes": ["Our DFT code projects the states on free atoms' orbitals, made orthogonal by Löwdin's method, and our own script averages over energy, so counts and shares are approximate.", "A shell's centre is the mean energy of the middle 80% of its filled states, over all its element's atoms, and its marks are the means around their 10% and 90% points. Its count includes its share of the bonds, so a formally empty shell has one too.", "In our tests against measurement (in arXiv:1505.05245 and arXiv:2007.11150), r²SCAN put the d states of Zn and Cd 1.6 to 3.2 eV too high.", "Energies are from the Fermi level, and states are counted down to −12 eV, or −17 for Ba 5p and Zn 3d. A shell may have gaps between its marks, so its centre is a mean and needn't be a level. Weight in a distant band can pull a mark far out, and the centre too.", "Densities of states are of both spins, and are converged to about 5%, except beside narrow peaks and in dips. Those at the Fermi level are averaged over about 0.1 eV, so beside a steep edge they take in its tail.", "The empty d shell of Ba is projected on for the shares, and not for the counts.", "The d shell of Ba is wide enough to take in part of the neighbours' states, so its weight at the Fermi level can be too high.", "These states are calculated without spin–orbit coupling, which would split Ba 5p."], "caution": "Some of these results are doubtful; see the notes after them.", "structure": {"cell": {"a": 8.82, "b": 9.116, "c": 15.217}, "sites": [["Ba", "8f", 0.25, 0.25, 0.25], ["Ba", "8h", 0, 0.247, 0], ["Cu", "8i", 0, 0, 0.1647], ["Cu", "16n", 0.2479, 0, 0.0826], ["Zn", "8i", 0, 0, 0.3341]], "relaxed_in": "r²SCAN", "starting_structure": "a calculated one from the Alexandria database"}, "values": {"filled_shells": {"Ba 5p": {"electrons_per_atom": 6.0, "centre_eV": -13.93, "lower_mark_eV": -14.2, "upper_mark_eV": -13.8}, "Cu 3d": {"electrons_per_atom": 9.9, "centre_eV": -2.91, "lower_mark_eV": -3.4, "upper_mark_eV": -2.3}, "Zn 3d": {"electrons_per_atom": 10.0, "centre_eV": -7.56, "lower_mark_eV": -7.6, "upper_mark_eV": -7.5}}, "states_at_the_fermi_level_per_eV_per_atom": 0.64, "mean_states_per_eV_per_atom_in_ranges_from_the_fermi_level": {"−1.5 to 0 eV": 0.36, "−0.3 to 0 eV": 0.55, "0 to 0.3 eV": 0.65, "0 to 1.5 eV": 0.91}, "shares_at_the_fermi_level_percent": {"Ba 5d": 50, "Cu 3d": 5, "the rest": 45}, "states_at_the_fermi_level_per_eV_per_atom_of_its_element": {"Ba 5d": 0.95, "Cu 3d": 0.07, "Zn 3d": 0.006}}, "ground_state": {"method": "r²SCAN", "program": "our DFT code", "energy_above_hull_meV_per_atom": 66, "magnetic_order": "none"}, "notes_on_the_results": {"notes": ["Within 1.5 eV of the Fermi level the density of states, per eV and atom and averaged over about 0.1 eV, is highest (1.34) at +1.15 eV. Within 1.5 eV of the Fermi level it is lowest (0.23) at −0.60 eV.", "The rest of the states lies in shells that aren't named, such as most elements' outer s, or in no orbital, as between the atoms. At the Fermi level it is so large that the named shells are a poor description. Most metals' empty p shells aren't projected on, so their neighbours' counts and shares take in part of that weight."]}, "run_times": {"this_property": ["Our DFT code, r²SCAN single point with density of states, 2 runs (12 atoms, 6×6×6 k-mesh, 11×11×11 k-mesh for the density of states): 39 to 46 s each on 16 vCPUs (AMD EPYC).", "Of these, the runs added for the analysis of the shells (methods run: r²SCAN) used 12 vCPU-minutes.", "Of these, the runs added for the analysis of the Fermi level (methods run: r²SCAN) used 10 vCPU-minutes.", "A calculation may also rest on runs that weren't added for it."]}}